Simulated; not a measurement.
{"material": "amorphous Ge₂₉Sb₂₀Se₅₁", "family": "selector and phase-change alloys", "design": {"base": "Se", "second": "Sb", "second_percent": 20, "third": "Ge", "third_percent": 29, "fourth": null, "fourth_percent": 0}, "nominal_atomic_percent": {"Ge": 29.0, "Sb": 20.0, "Se": 51.0}, "method": "One cell of this glass, which learned potentials quenched from the melt and DFT then relaxed. One cell's values scatter about the glass's. The melts were cooled under a load, which was chosen to bring six trial glasses near their measured densities. So fast a quench leaves more disorder than a real glass has, and the composition may really crystallise or unmix. VASP then calculated the cells in r²SCAN+rVV10 at one k-point, without spin. A cell counts as relaxed if no force is over 0.15 eV/Å. A learned potential proposes how the ions follow a strain or a field, and directions in which it slides are pinned. That can leave one cell's modulus a fifth too high. The moduli are Voigt's averages, an upper bound. Neighbours are counted within 0.4 Å of the sum of their covalent radii but not across four-membered rings, and their means are over the atoms. The mean bond length averages each kind of bond's median. The formation energy is from the elements' crystals and molecules, whose runs had their own cutoff and k-meshes, with no correction. The electrons' responses are plain r²SCAN's. The spectrum is of independent electrons on a finer mesh, with the empty bands raised by HSE06's shift. Tauc's line is fitted where α is 100,000 to 400,000 per cm. The index is at 1550 nm, from that spectrum alone. The index leaves out the defects' absorption, below the Tauc gap or under 0.25 eV in r²SCAN. A nearly gapless cell's index can be a fifth from the others'.", "check_against_measurements": {"summary": "Against measurements on chalcogenide films and glasses, this method's mean error, and its root-mean-square error in a change, were: density 3% low and 4% (32 cases, and 1 with no value); Young's modulus 14% low and 20% (32 cases); index 7% high and 11% (18 cases); dielectric constant κ 4% high and 24% (8 cases, and 2 with no value); Tauc gap 22% low and 29% (27 cases). Over amorphous materials of all sorts, they were 1% high and 2% for 50 bond lengths, and 1% high and 13% for 53 coordination numbers. Between like materials the Tauc gap did no better than predicting no change. There were too few cases to judge dielectric constant κ. No formation energy or thermal conductivity was compared.", "properties": {"density": {"bar": "met", "least_change_taken_as_resolved": "10%"}, "Young's modulus": {"bar": "missed, with an error in a change of 20%, against a bar of 13% and 44% for predicting no change", "least_change_taken_as_resolved": "22%"}, "refractive index": {"bar": "missed, with an error in a change of 11%, against a bar of 3.5% and 22% for predicting no change", "least_change_taken_as_resolved": "13%"}, "mean bond length": {"bar": "missed, with an error in a change of 2.7% among films, against a bar of 2% and 22% for predicting no change", "least_change_taken_as_resolved": "4%"}, "mean coordination number": {"bar": "missed, with an error in a change of 13% (15% among films), against a bar of 10% and 69% for predicting no change", "least_change_taken_as_resolved": "17%"}}, "failed": {"Tauc gap, between like materials": "an error in a change of 29%, against a bar of 9% and 24% for predicting no change"}}, "atoms_in_the_cell": {"Ge": 29, "Sb": 20, "Se": 51}, "density_g_per_cm3": 4.894, "youngs_modulus_gpa": 28.29, "mean_coordination": 2.82, "mean_bond_length_angstrom": 2.527, "formation_energy_ev_per_atom": -0.136, "static_dielectric_constant": 17.207, "refractive_index": 3.511, "tauc_gap_ev": 0.8, "bulk_modulus_gpa": 18.805, "shear_modulus_gpa": 11.323, "electronic_dielectric_constant": 10.616, "hse06_gap_between_levels_at_gamma_ev": 0.972, "failures": [], "structure_from_the_learned_potential": {"cubic_cell_side_angstrom": 14.132, "positions_angstrom": {"Ge": [[6.813, 11.658, 6.48], [3.583, 7.538, 5.907], [5.703, 1.162, 1.513], [6.838, 5.681, 12.575], [1.876, 7.359, 7.751], [0.39, 10.197, 1.499], [12.193, 12.13, 9.536], [0.803, 1.784, 9.504], [13.517, 6.129, 12.169], [6.429, 2.953, 6.127], [7.251, 9.295, 13.904], [9.062, 4.528, 12.368], [11.43, 7.196, 4.865], [13.222, 13.214, 2.716], [3.415, 0.302, 11.405], [7.04, 13.648, 4.949], [4.873, 0.204, 3.892], [3.645, 0.624, 7.4], [8.602, 3.988, 8.54], [13.991, 1.557, 5.608], [6.133, 13.811, 13.601], [12.261, 7.887, 10.886], [0.533, 6.799, 0.138], [9.785, 6.122, 14.111], [13.328, 6.002, 3.76], [11.419, 1.53, 9.734], [7.963, 12.038, 1.856], [12.891, 9.394, 7.173], [10.098, 5.056, 2.162]], "Sb": [[11.707, 0.694, 12.237], [2.49, 13.819, 1.75], [4.514, 6.172, 9.273], [6.662, 9.227, 3.539], [11.293, 8.407, 13.424], [8.786, 2.798, 2.781], [8.478, 8.189, 9.995], [12.998, 3.657, 9.21], [1.249, 3.34, 12.794], [2.502, 12.194, 13.403], [9.935, 5.67, 10.161], [1.156, 4.878, 5.292], [9.622, 4.29, 6.039], [4.0, 5.927, 0.802], [6.298, 0.01, 9.025], [4.278, 10.881, 6.95], [0.65, 11.45, 9.86], [9.088, 1.826, 12.945], [12.84, 11.166, 13.741], [2.718, 7.964, 13.26]], "Se": [[7.759, 12.009, 8.673], [10.824, 12.459, 11.464], [5.969, 1.035, 11.592], [8.077, 9.83, 5.601], [4.426, 2.378, 5.053], [9.199, 9.475, 12.249], [6.277, 7.669, 11.261], [5.59, 7.322, 7.178], [0.051, 9.437, 11.495], [13.601, 7.898, 2.049], [12.782, 3.834, 12.595], [6.841, 3.27, 1.142], [11.453, 12.079, 1.7], [3.365, 12.953, 5.649], [8.294, 12.782, 13.748], [1.201, 2.591, 3.961], [1.629, 5.55, 11.459], [11.104, 10.218, 8.524], [3.299, 5.953, 4.171], [2.739, 9.93, 1.009], [3.021, 2.436, 10.122], [1.57, 4.785, 1.075], [8.064, 1.21, 6.308], [9.587, 7.063, 3.406], [2.915, 8.284, 9.642], [2.477, 5.029, 8.034], [3.947, 9.557, 4.675], [12.057, 9.483, 4.962], [7.436, 6.843, 0.539], [3.537, 1.788, 0.638], [12.364, 4.331, 2.42], [4.74, 4.587, 12.813], [5.747, 11.527, 2.615], [8.844, 9.823, 1.761], [0.42, 0.204, 11.19], [3.925, 12.917, 9.421], [12.785, 3.378, 6.578], [0.694, 10.693, 7.323], [4.998, 11.793, 12.98], [13.635, 7.143, 7.703], [0.098, 0.534, 1.13], [7.29, 4.839, 5.003], [6.197, 3.62, 8.444], [1.057, 0.432, 7.453], [9.043, 1.908, 9.627], [8.945, 13.387, 3.506], [0.681, 11.562, 3.439], [11.743, 13.973, 8.082], [12.32, 0.134, 4.664], [10.459, 6.588, 6.977], [10.476, 1.924, 0.987]]}}, "structure_relaxed_by_dft": {"cubic_cell_side_angstrom": 14.273, "positions_angstrom": {"Ge": [[6.934, 11.65, 6.373], [3.528, 7.535, 5.988], [5.731, 1.315, 1.724], [6.953, 5.674, 12.695], [1.84, 7.332, 7.84], [0.468, 10.392, 1.499], [12.379, 12.254, 9.616], [0.875, 1.7, 9.441], [13.62, 6.232, 12.447], [6.55, 2.894, 6.249], [7.305, 9.344, 13.967], [9.163, 4.487, 12.471], [11.444, 7.32, 4.852], [13.305, 13.424, 2.709], [3.812, 0.363, 11.352], [7.044, 13.732, 4.951], [4.83, 0.194, 3.988], [4.152, 0.309, 7.577], [8.781, 4.068, 8.658], [14.02, 1.594, 5.664], [6.085, 14.096, 13.955], [12.37, 8.109, 11.284], [0.57, 6.886, 0.236], [10.057, 6.126, 14.142], [13.346, 6.096, 3.804], [11.599, 1.554, 9.798], [7.931, 12.13, 1.888], [13.037, 9.5, 7.235], [10.186, 5.071, 2.111]], "Sb": [[11.838, 0.764, 12.336], [2.443, 14.044, 1.355], [4.462, 6.086, 9.345], [6.54, 9.256, 3.436], [11.378, 8.717, 13.851], [8.859, 2.828, 2.766], [8.668, 8.248, 10.183], [13.244, 3.62, 9.261], [1.124, 3.363, 13.034], [2.472, 12.953, 12.933], [10.124, 5.73, 10.332], [1.044, 4.921, 5.317], [9.721, 4.34, 6.1], [4.048, 6.045, 0.801], [6.604, 14.072, 8.816], [4.468, 10.883, 7.08], [0.696, 11.574, 9.869], [9.144, 1.804, 13.017], [13.051, 11.37, 13.812], [2.722, 8.223, 13.592]], "Se": [[8.08, 11.975, 8.413], [11.078, 12.607, 11.624], [5.922, 1.241, 12.014], [8.025, 9.7, 5.456], [4.477, 2.265, 5.353], [9.316, 9.631, 12.407], [6.414, 7.573, 11.237], [5.539, 7.229, 7.221], [0.172, 9.592, 11.549], [13.714, 7.973, 2.077], [12.836, 3.979, 13.007], [6.933, 3.362, 1.143], [11.608, 12.232, 1.593], [3.436, 12.906, 5.843], [8.231, 12.951, 13.952], [1.096, 2.679, 3.993], [1.477, 5.457, 11.557], [11.307, 10.245, 8.72], [3.129, 6.05, 4.17], [2.789, 9.937, 1.274], [3.05, 2.392, 10.28], [1.653, 4.838, 1.095], [8.187, 1.132, 6.323], [9.623, 7.096, 3.357], [2.887, 8.183, 9.767], [2.386, 4.981, 8.075], [3.907, 9.598, 4.833], [12.11, 9.603, 5.038], [7.661, 6.906, 0.437], [3.561, 2.058, 0.851], [12.404, 4.293, 2.631], [4.774, 4.714, 12.951], [5.728, 11.659, 2.726], [8.784, 9.909, 1.719], [0.263, 0.139, 11.087], [4.308, 12.881, 9.706], [12.792, 3.42, 6.692], [0.68, 10.838, 7.297], [4.882, 12.107, 13.441], [13.729, 7.238, 7.759], [0.039, 0.732, 1.222], [7.357, 4.782, 5.067], [6.394, 3.587, 8.576], [1.345, 0.757, 7.289], [9.251, 1.95, 9.632], [8.971, 13.467, 3.514], [0.63, 11.791, 3.443], [11.867, 14.087, 8.174], [12.343, 0.185, 4.643], [10.471, 6.691, 6.95], [10.526, 1.909, 0.925]]}}, "run_times": ["melt and quench on a learned NEP in LAMMPS, and an anneal on PET-MAD-S 1.6, 6 runs (100 atoms): 732 to 831 s each on 4 vCPUs (Intel Xeon).", "r²SCAN+rVV10 relaxation in VASP, 6 runs (100 atoms): 539 to 1,952 s each on 16 vCPUs (AMD EPYC, Intel Xeon).", "r²SCAN response to a field in VASP, 4 runs (100 atoms): 1,184 to 2,328 s each on 16 vCPUs (AMD EPYC, Intel Xeon).", "r²SCAN+rVV10 force constants in VASP, 4 runs (100 atoms): 386 to 722 s each on 16 vCPUs (AMD EPYC, Intel Xeon).", "r²SCAN+rVV10 elastic constants in VASP, 6 runs (100 atoms): 698 to 1,318 s each on 16 vCPUs (AMD EPYC, Intel Xeon).", "HSE06 levels in VASP, 4 runs (100 atoms): 155 to 222 s each on 16 vCPUs (AMD EPYC, Intel Xeon).", "r²SCAN optical spectrum in VASP, 4 runs (100 atoms): 386 to 682 s each on 16 vCPUs (AMD EPYC, Intel Xeon)."]}